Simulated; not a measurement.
{"formula": "TeO3", "space_group": "Pnma", "property": "Seebeck coefficient against doping and temperature", "of": {"carriers": "holes"}, "method": {"name": "Boltzmann equation at a constant relaxation time, on HSE06's bands with spin–orbit coupling, as our own script fitted them to its levels and r²SCAN's", "program": "The DFT code and BoltzTraP2 26.3.1", "known_error": "In our only tests with gaps over 1 eV in r²SCAN, on three oxides and TiCoSb, whose gaps reach 2.2 eV, it fell short of all 14 measured coefficients, typically by a third."}, "notes": ["BoltzTraP2 interpolated the bands from 157 k-points that symmetry leaves distinct, and misses further points near the edges by about 2 meV.", "Each mass is that of one parabolic band with as many holes and the same conductivity or Seebeck coefficient.", "The values without an axis are for grains of all orientations side by side.", "While one sign of carrier conducts, the coefficient depends on how the relaxation time changes with energy, and not on its length. The second set of values has scattering in proportion to the density of states, which in doped crystals missed measurements by more, nearly always falling short, and sometimes had the wrong sign.", "Doping only moves the Fermi level in the static crystal's bands, which is crude at 10²¹ per cm³. Phonon drag and polarons are left out, and whether the crystal can be so doped or so heated isn't calculated.", "The remaining notes are on the crystal's structure and ground state.", "The gap in r²SCAN is typically 20 to 30% too narrow, by our tests."], "caution": "Some of these results are doubtful; see the notes after them.", "values": {"net_doping_per_cm3": [1e+18, 1e+19, 1e+20, 1e+21], "seebeck_coefficient_microvolt_per_K": {"300 K": [725, 527, 331, 150], "600 K": [808, 610, 412, 218], "900 K": [850, 652, 454, 257]}, "seebeck_coefficient_with_scattering_by_density_of_states_microvolt_per_K": {"300 K": [666, 468, 274, 104], "600 K": [758, 560, 362, 172], "900 K": [806, 608, 410, 214]}, "seebeck_coefficient_by_axis_microvolt_per_K": {"a": {"300 K": [744, 546, 350, 171], "600 K": [828, 629, 431, 236], "900 K": [858, 660, 462, 263]}, "b": {"300 K": [704, 506, 310, 127], "600 K": [788, 590, 392, 201], "900 K": [844, 646, 448, 254]}, "c": {"300 K": [747, 549, 351, 162], "600 K": [814, 616, 418, 221], "900 K": [848, 650, 452, 254]}}, "conductivity_over_relaxation_time_1e18_per_ohm_m_s": {"300 K": [0.0091, 0.091, 0.9, 8.1], "600 K": [0.007, 0.069, 0.69, 6.5], "900 K": [0.0055, 0.055, 0.54, 5.2]}, "conductivity_over_relaxation_time_by_axis_1e18_per_ohm_m_s": {"a": {"300 K": [0.008, 0.08, 0.8, 7.8], "600 K": [0.0073, 0.073, 0.73, 7.2], "900 K": [0.0061, 0.061, 0.61, 5.9]}, "b": {"300 K": [0.014, 0.14, 1.3, 11], "600 K": [0.0086, 0.086, 0.85, 7.6], "900 K": [0.0063, 0.063, 0.63, 5.9]}, "c": {"300 K": [0.0057, 0.057, 0.58, 5.7], "600 K": [0.0049, 0.049, 0.49, 4.7], "900 K": [0.0039, 0.039, 0.39, 3.7]}}, "fermi_level_below_the_valence_band_top_eV": {"300 K": [-0.16, -0.1, -0.04, 0.04], "600 K": [-0.37, -0.25, -0.13, 0.0], "900 K": [-0.61, -0.43, -0.25, -0.07]}, "conductivity_mass_in_electron_masses": {"300 K": [3.1, 3.1, 3.1, 3.5], "600 K": [4.1, 4.1, 4.1, 4.3], "900 K": [5.2, 5.2, 5.2, 5.4]}, "seebeck_mass_in_electron_masses": {"300 K": [6.0, 6.0, 6.0, 6.1], "600 K": [5.7, 5.7, 5.7, 5.6], "900 K": [5.3, 5.3, 5.3, 5.2]}, "highest_power_factor_over_relaxation_time_1e10_W_per_m_K2_s": {"300 K": 18, "600 K": 31, "900 K": 34}, "doping_at_that_power_factor_per_cm3": {"300 K": 9e+20, "600 K": 1e+21, "900 K": 1e+21}, "seebeck_coefficient_at_that_power_factor_microvolt_per_K": {"300 K": 155, "600 K": 218, "900 K": 257}, "gap_of_these_bands_eV": 2.87}, "structure": {"cell": {"a": 5.201, "b": 7.252, "c": 5.006}, "sites": [["Te", "4a", 0, 0, 0], ["O", "4c", 0.0255, 0.25, 0.1231], ["O", "8d", 0.1907, 0.0608, 0.6848]], "relaxed_in": "r²SCAN", "starting_structure": "a calculated one from the Materials Project"}, "ground_state": {"method": "r²SCAN", "program": "dft", "energy_above_hull_meV_per_atom": 17, "magnetic_order": "none"}, "notes_on_the_results": {"notes": ["The bands are r²SCAN's, corrected by a fit to HSE06's own levels at 52 k-points. Near the edges the fit misses a point that is left out of it by about 8 meV, on average.", "The bands have a gap of 2.87 eV, against a gap of 1.91 eV in r²SCAN with spin–orbit coupling.", "Within 0.3 eV of their top, the valence bands have maxima at a point near k = (0, 0.35, 0.01) (2 valleys) and at Γ (one valley, 0.01 eV lower). Here k is in the reciprocal axes of the conventional cell. Valleys with a barrier of under 15 meV between them count as one.", "The highest power factor is sought among the dopings of 10¹⁷ to 10²¹ per cm³ that give the coefficient the carriers' own sign, and leave the Fermi level within 0.5 eV of the gap. At 600 and 900 K it is still rising at one of those limits.", "The remaining notes are on the crystal's structure and ground state.", "The crystal lies 17 meV per atom above another structure of this formula, a measured one (COD 7035629) in space group R-3c."]}, "run_times": {"this_property": ["r²SCAN+SOC single point with band energies, 6 runs (16 atoms, 72 k-points): from 11 s (bands at 4 k-points) to 36 s (bands at 113 k-points) on 16 vCPUs (AMD EPYC), summing to 1.7 min.", "Gaussian-process model of a hybrid's correction to the bands, 4 runs: 1 to 2 s each on 4 vCPUs (Intel Xeon), summing to 7 s.", "HSE06+SOC single point with band energies, 3 runs (16 atoms, 24 k-points, light settings): from 79 s (bands at 12 k-points) to 1.9 min (bands at 18 k-points) on 16 vCPUs (AMD EPYC), summing to 4.7 min.", "BoltzTraP2, band interpolation and Boltzmann transport (16 atoms, 15 bands, 157 irreducible k-points): 15 s on 4 vCPUs (Intel Xeon).", "BoltzTraP2, band interpolation and search for valleys (16 atoms, 15 bands, 157 irreducible k-points): 7 s on 4 vCPUs (Intel Xeon).", "Together these used 1.7 vCPU-hours."]}}